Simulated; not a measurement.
{"formula": "Ca3WO6", "space_group": "P2_1/c", "property": "Raman spectrum", "method": {"name": "harmonic modes at Γ, from force constants, Born charges and Raman tensors by perturbation theory in r²SCAN, with Placzek's formula for a powder's areas at 532 nm and 300 K, off resonance", "program": "The DFT code, with our own scripts for the modes, their symmetries and their areas", "known_error": "In our tests on 40 insulators, half of 110 measured Raman lines were met within 1.4%, and nine in ten within 7%; the line of largest area was the one that is measured strongest in 8 of 10 crystals (whose spectra we took from memory), and no efficiency was set against a measured one."}, "notes": ["Strongest means of largest area. Widths aren't calculated, and a narrow line may stand taller.", "Only a few kinds of bond are examined in naming a mode's motion, so it may also stretch others.", "The values leave out spin–orbit coupling.", "The remaining notes are on the crystal's structure and ground state.", "A real form can lie above another if it is made at high pressure or temperature. DFT can also misrank two forms, as r²SCAN puts rutile above anatase, and hcp Co above bcc.", "In a wide-gap oxide of Ti, V, Nb, Ta, Mo or W, the gap in r²SCAN is typically 0 to 15% below the measured edge of absorption, by our tests."], "caution": "The crystal's structure or ground state is in some doubt; see the notes after the results.", "values": {"lines_allowed_by_symmetry": 24, "strongest_line_cm-1": 812, "strongest_line_percent_of_area": 38, "strongest_line_efficiency_1e-9_per_cm_per_sr": 210, "total_efficiency_1e-9_per_cm_per_sr": 550, "lines": [{"frequency_cm-1": 123, "symmetry": "Ag", "area_percent_of_strongest": 17, "kinetic_energy_and_motion": "Ca 59%, O 41%"}, {"frequency_cm-1": 141, "symmetry": "Bg", "area_percent_of_strongest": 1, "kinetic_energy_and_motion": "O 62%, Ca 38%; turns WO₆ groups"}, {"frequency_cm-1": 146, "symmetry": "Ag", "area_percent_of_strongest": 5, "kinetic_energy_and_motion": "O 73%, Ca 27%; turns WO₆ groups"}, {"frequency_cm-1": 191, "symmetry": "Ag", "area_percent_of_strongest": 2, "kinetic_energy_and_motion": "Ca 95%"}, {"frequency_cm-1": 197, "symmetry": "Bg", "area_percent_of_strongest": "<1", "kinetic_energy_and_motion": "Ca 73%, O 27%"}, {"frequency_cm-1": 212, "symmetry": "Bg", "area_percent_of_strongest": 7, "kinetic_energy_and_motion": "O 67%, Ca 33%; turns WO₆ groups"}, {"frequency_cm-1": 219, "symmetry": "Bg", "area_percent_of_strongest": 8, "kinetic_energy_and_motion": "Ca 58%, O 42%"}, {"frequency_cm-1": 252, "symmetry": "Ag", "area_percent_of_strongest": 7, "kinetic_energy_and_motion": "O 71%, Ca 29%; turns WO₆ groups"}, {"frequency_cm-1": 259, "symmetry": "Ag", "area_percent_of_strongest": 9, "kinetic_energy_and_motion": "Ca 72%, O 28%"}, {"frequency_cm-1": 262, "symmetry": "Bg", "area_percent_of_strongest": 2, "kinetic_energy_and_motion": "Ca 57%, O 43%"}, {"frequency_cm-1": 291, "symmetry": "Bg", "area_percent_of_strongest": "<1", "kinetic_energy_and_motion": "O 67%, Ca 33%; turns WO₆ groups"}, {"frequency_cm-1": 306, "symmetry": "Ag", "area_percent_of_strongest": "<1", "kinetic_energy_and_motion": "O 85%; turns WO₆ groups"}, {"frequency_cm-1": 417, "symmetry": "Ag", "area_percent_of_strongest": 8, "kinetic_energy_and_motion": "O 98%; bends WO₆ groups"}, {"frequency_cm-1": 433, "symmetry": "Bg", "area_percent_of_strongest": 3, "kinetic_energy_and_motion": "O 97%; bends WO₆ groups"}, {"frequency_cm-1": 452, "symmetry": "Ag", "area_percent_of_strongest": 26, "kinetic_energy_and_motion": "O 100%; bends WO₆ groups"}, {"frequency_cm-1": 465, "symmetry": "Ag", "area_percent_of_strongest": 27, "kinetic_energy_and_motion": "O 100%; bends WO₆ groups"}, {"frequency_cm-1": 467, "symmetry": "Bg", "area_percent_of_strongest": 21, "kinetic_energy_and_motion": "O 98%; bends WO₆ groups"}, {"frequency_cm-1": 485, "symmetry": "Bg", "area_percent_of_strongest": 3, "kinetic_energy_and_motion": "O 99%; bends WO₆ groups"}, {"frequency_cm-1": 578, "symmetry": "Ag", "area_percent_of_strongest": 3, "kinetic_energy_and_motion": "O 100%; stretches W–O antisymmetrically"}, {"frequency_cm-1": 606, "symmetry": "Ag", "area_percent_of_strongest": 3, "kinetic_energy_and_motion": "O 100%; stretches W–O antisymmetrically"}, {"frequency_cm-1": 606, "symmetry": "Bg", "area_percent_of_strongest": 7, "kinetic_energy_and_motion": "O 100%; stretches W–O antisymmetrically"}, {"frequency_cm-1": 682, "symmetry": "Bg", "area_percent_of_strongest": 1, "kinetic_energy_and_motion": "O 98%; stretches W–O antisymmetrically"}, {"frequency_cm-1": 812, "symmetry": "Bg", "area_percent_of_strongest": "<1", "kinetic_energy_and_motion": "O 100%; stretches W–O symmetrically"}, {"frequency_cm-1": 812, "symmetry": "Ag", "area_percent_of_strongest": 100, "kinetic_energy_and_motion": "O 100%; stretches W–O symmetrically"}], "optical_modes_by_where_symmetry_allows_them": {"Raman": "12Ag + 12Bg", "infrared": "17Au + 16Bu"}, "mean_electronic_permittivity": 4.04}, "structure": {"cell": {"a": 5.527, "b": 5.814, "c": 9.693, "beta": 124.47}, "sites": [["Ca", "2a", 0, 0, 0], ["Ca", "4e", 0.2265, 0.0586, 0.7431], ["W", "2d", 0.5, 0, 0.5], ["O", "4e", 0.1658, 0.1755, 0.4496], ["O", "4e", 0.2609, 0.7251, 0.4279], ["O", "4e", 0.3912, 0.0545, 0.2753]], "relaxed_in": "r²SCAN", "starting_structure": "a measured one from the Crystallography Open Database"}, "measured": ["The measured highest Raman-active phonon that isn't an LO mode is 811 cm⁻¹, by Raman scattering, on a powder (Andrews et al., Dalton Transactions, 2015).", "A measured frequency includes anharmonicity, which a harmonic one leaves out, and a mode that the measurement doesn't see can lie higher."], "ground_state": {"method": "r²SCAN", "program": "dft", "energy_above_hull_meV_per_atom": 8, "magnetic_order": "none"}, "notes_on_the_results": {"notes": ["In the vibration at 812 cm⁻¹, with the largest move of an atom taken as 0.1 Å, the first-order changes of length include +0.08 to +0.10 Å for W–O (1.92 to 1.94 Å long) and −0.09 to 0.00 Å for Ca–O (2.27 to 2.70 Å long, and changing most at 2.27).", "A separate calculation of its harmonic spectrum, by frozen waves, found no imaginary mode at its own wavevectors.", "The remaining notes are on the crystal's structure and ground state.", "The crystal lies 8 meV per atom above another structure of this formula, one from the Materials Project in space group R-3."]}, "run_times": {"this_property": ["r²SCAN DFPT Γ-point phonons, permittivity and Born charges with their ground state (20 atoms, 36 k-points, further k-points of its own for the field's response): 55 s on 16 vCPUs (AMD EPYC).", "r²SCAN DFPT Raman tensors and χ⁽²⁾ with their ground state (20 atoms, 18 k-points, 32-point k-mesh for the density and further k-points of its own for the field's response): 54 s on 16 vCPUs (AMD EPYC).", "Together these used 29 vCPU-minutes."]}}